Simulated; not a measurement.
{"formula": "RbH2PO3", "space_group": "P2_1/c", "property": "point defect", "of": {"defect": "Tb on Rb's site", "site": ["Rb", "4e", 0.0531, 0.0192, 0.2305]}, "method": {"name": "HSE06 supercell at one k-point, with the atoms held where r²SCAN left them after a search in PBEsol, and corrected for its size, with the 4f electrons of Tb held in the core, as many as Tb³⁺ has", "program": "VASP 6.6.1, with our DFT code for the band gap and the permittivities, and pydefect 0.10.1 for the correction", "known_error": "This sort of defect wasn't checked systematically, but donors' levels deeper than 0.1 eV were 0.3 eV from measured ones on average, and anion vacancies' 0.5 eV; any level at which the 4f shell of Tb gains or loses an electron is missing, and so is any charge that needs one."}, "notes": ["Only the nearest neighbours are listed, so longer bonds may be left out.", "The remaining notes are on the crystal's structure and ground state.", "The gap in r²SCAN is typically 20 to 30% too narrow, by our tests."], "caution": "Some of these results are doubtful; see the notes after them.", "structure": {"cell": {"a": 7.547, "b": 8.695, "c": 12.535, "beta": 102.59}, "sites": [["Rb", "4e", 0.0531, 0.0192, 0.2305], ["Rb", "4e", 0.3992, 0.2408, 0.4875], ["H", "4e", 0.1945, 0.5906, 0.0187], ["H", "4e", 0.2676, 0.5916, 0.5487], ["H", "4e", 0.2357, 0.1505, 0.6931], ["H", "4e", 0.3704, 0.6384, 0.2444], ["P", "4e", 0.0719, 0.715, 0.0027], ["P", "4e", 0.4738, 0.5022, 0.2529], ["O", "4e", -0.0008, 0.7368, 0.1036], ["O", "4e", 0.062, 0.1891, 0.604], ["O", "4e", 0.1943, 0.6436, 0.4815], ["O", "4e", 0.3297, 0.1291, 0.7612], ["O", "4e", 0.395, 0.0052, 0.1374], ["O", "4e", 0.4497, 0.5149, 0.847]], "relaxed_in": "r²SCAN", "starting_structure": "a measured one from the Crystallography Open Database"}, "values": {"host_band_gap_eV": 8.1, "stable_charges": [2, 0], "further_charges_may_be_stable": true, "transition_levels": [{"charges": "+2/0", "above_valence_band_eV": 5.02, "below_conduction_band_eV": 3.08}]}, "ground_state": {"method": "r²SCAN", "program": "our DFT code", "energy_above_hull_meV_per_atom": 4, "magnetic_order": "none"}, "notes_on_the_results": {"notes": ["Charges from +2 to 0 were calculated, in a supercell of 112 atoms whose images lie 11.5 Å apart. There, at one mean-value k-point, away from Γ, VASP relaxed 14 defect structures with PBEsol, and then, with r²SCAN, the best at each charge that the defect held. A relaxation stops, often at its first step in the second functional, once it is predicted to gain under 4 meV more in the first or 8 meV in the second, and that gain is counted. One that runs out of steps may have up to 50 meV left. The size correction (after Kumagai and Oba) uses a static permittivity of 4.7 to 5.6 by axis. Of two sites it is on the one that is lowest at a charge of +2, by 0.02 eV in PBEsol. Its other charges were started only there, and on another site its levels may differ.", "VASP then ran HSE06 on three of the defect's structures and on the perfect cell, with the atoms held. Those are the states that were stable in r²SCAN or might become so, and the hybrid hasn't tested any other charge. The valence-band top is the perfect cell's highest level, moved by r²SCAN's step from its k-point to the true top, and the gap of 8.1 eV is HSE06's by our DFT code.", "As the Fermi level rises through the gap, the defect's charge goes from +2 to 0. (+2/0) lies 5.02 eV above the valence-band top and 3.08 eV below the conduction-band bottom. It takes more than one electron at once (negative U), and there the charge +1 lies 0.93 eV higher. No negative state was found to be stable in the gap.", "Counting from the valence-band top, the study from r²SCAN's energies, in the same gap, has (+2/0) at 4.94 eV.", "At a charge of +2, it has 7 O at 2.22 to 2.67 Å, 3 H at 2.61 to 3.47 Å and 1 P at 3.50 Å, where Rb had 8 O at 2.90 to 3.19 Å, 4 H at 2.96 to 3.44 Å and 1 P at 3.53 Å (of which 1 H is now 3.51 Å away and 1 O is now 3.76 Å away), and 3 O atoms have moved 0.9 to 1.1 Å off their sites. At a charge of 0, it has 3 H at 2.08 to 3.33 Å, 7 O at 2.34 to 2.81 Å and 1 P at 3.66 Å, where Rb had 8 O at 2.90 to 3.19 Å, 4 H at 2.96 to 3.44 Å and 1 P at 3.53 Å (of which 1 H is now 3.70 Å away and 1 O is now 4.09 Å away), and lies 0.6 Å off the site, and one H atom has moved 1.8 Å off its site.", "The 4f electrons of Tb are held in the core, so any band edge, level or trapping that they would bring is left out. No run was made at a negative charge, since the search stops where PBEsol shows no level of the defect's own for more electrons, so such a state isn't ruled out.", "HSE06 often makes so wide a gap too narrow, by a few tenths of an eV or, in the widest, by over 2 eV, so levels may lie further from one edge or both than is given, and one just inside the true gap may be missed."]}, "run_times": {"this_property": ["Our DFT code, r²SCAN single point (56 atoms, 12 k-points): 10 s on 16 vCPUs (AMD EPYC).", "Our DFT code, HSE06 single point with band energies (56 atoms, 12 k-points, bands at 2 k-points): 3.8 min on 32 vCPUs (AMD EPYC).", "Our DFT code, r²SCAN single point with band energies (56 atoms, 24 k-points, bands at 4 k-points): 12 s on 16 vCPUs (AMD EPYC).", "Our DFT code, r²SCAN DFPT Γ-point phonons, permittivity and Born charges with their ground state (56 atoms, 12 k-points, further k-points of its own for the field's response): 2.8 min on 16 vCPUs (AMD EPYC).", "pydefect, finite-size charge corrections, 13 runs: 2 to 3 s each on 4 vCPUs (AMD EPYC), summing to 33 s.", "Its runs, timed or not, include those on the perfect crystal, and the semilocal search for the defect's structures."]}}